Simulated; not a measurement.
{"material": "amorphous SiO₂/largely crystalline HfO₂ with an oxide layer of 50% Al and 50% W", "family": "dipole layers between amorphous silica and largely crystalline hafnia", "design": {"dopant": "Al", "codopant": "W", "share": 50}, "added_cations_1e14_per_cm2": {"Al": 3.63, "W": 3.63}, "method": "Learned potentials made this structure. NEP89 quenched the two films, and PET-MAD relaxed them, and then, with every mass set to 25 u, melted the middle of the stack at 5000 K, held it at 3200 K for 4.5 ps, cooled it to 1400 K in 9 ps and then to 100 K, and relaxed it. r²SCAN at 500 eV (PAW, Γ point, dipole correction) then relaxed it for up to 12 steps, towards 0.12 eV/Å. Atoms tagged 0 stayed where the potentials put them, and those tagged 2 moved as one body. The undoped stacks' and crystalline oxides' values were calculated beforehand in the DFT code, with the same PAW files. A threshold shift is the vacuum step of a blank, which is the same stack with a layer of HfO₂, less this stack's.", "check_against_measurements": "This method missed its check: for six elements, differences between mean shifts were 0.32 V off, where 0.25 was allowed and predicting no change gives 0.44. That supports a large change's direction, and not its size. The other quantities are unchecked. Measured with Al alone, in other stacks: +40 mV for each 10¹⁴/cm² (Suarez-Segovia et al., IEEE Electron Device Letters), and +0.12 V for 0.56 nm of its oxide (Zheng et al., IEEE Transactions on Electron Devices, 2022). No measured shift was compared for W.", "limits": "There is no silicon channel, gate metal or fixed charge, and the layer was put at the interface by hand. The potentials have no explicit long-range electrostatics. PET-MAD's energies favour large dipoles more than r²SCAN's do, so it probably exaggerates differences between layers. The slab's free faces can set its gap. The melt's height is fixed by an assumed volume for each oxide, which the added thickness mostly repeats.", "note": "This is one small glass. Its step scatters from glass to glass by 0.6 to 1.2 V, depending on the layer, so only the mean of many is a prediction. A state's shares are as the DFT code divides it among the atoms, and another division would give other shares.", "zero_of_the_shifts": "The blank only adds HfO₂ to HfO₂, which should shift nothing, yet its vacuum step lies 0.26 ± 0.05 V from that of the stack with no layer, for an unknown cause. So the zero of these shifts is unsure by about that much, and those from the blank were mostly more negative than the measured ones.", "threshold_shift_of_all_cells_V": {"mean": 0.095, "standard_error": 0.073, "cells": 124, "mean_from_the_stack_with_no_layer": 0.362}, "r2SCAN": {"vacuum_step_hafnia_less_silica_eV": -2.704, "slab_gap_eV": 2.3, "highest_filled_state_shares": {"O": 0.95, "Si": 0.04, "Hf": 0.0, "Al": 0.0, "W": 0.01}, "lowest_empty_state_shares": {"O": 0.38, "Si": 0.0, "Hf": 0.03, "Al": 0.0, "W": 0.59}, "threshold_shift_V": 1.086, "largest_force_left_eV_per_angstrom": 0.094, "dopants": {"Al": {"effective_coordination_number": 4.41, "oxygen_bond_angstrom": 1.838, "share_of_its_oxygens_on_Si": 0.14, "share_of_its_oxygens_on_Hf": 0.57}, "W": {"effective_coordination_number": 4.87, "oxygen_bond_angstrom": 1.863, "share_of_its_oxygens_on_Si": 0.32, "share_of_its_oxygens_on_Hf": 0.37}}, "Si_O_Si_bridges": 43, "oxygens_on_one_Si": 10, "O_O_bonds": 0}, "structure_from_the_learned_potentials": {"cell_angstrom": [10.5, 10.5, 29.0], "elements": "O O O O Si O Si O O O O O Si O O Si Si Si O Si Si O O O Si O Si O O Si O O O Si O O O O O Si Si O O Si O O O O O Si Si O O O O O O Si Si O Si O O O Si Si O O Si O O Si O O Hf Hf O O O O O O O O O Hf Hf O Hf O Hf Hf Hf Hf O O Hf O Hf O O O O O O O O Hf Hf O Hf Hf Hf O O O Hf O O O O O O Hf O Hf O O O O O O Hf Hf O O O Hf O O O O Hf Hf O O O Al O O W Al W O Al W O O O O O W O O O O Al O O O", "tags": "10110000110111101011100100001110110111110001000101110100000011100101001011211212112221121211122221221211121222221122222121121111121221211112221211111111111111111111111111", "positions_angstrom": [[2.269, 6.369, 10.266], [8.443, 6.073, 7.558], [3.221, 3.475, 14.436], [6.964, 8.168, 10.038], [9.724, 2.888, 8.04], [2.887, 0.908, 7.744], [4.263, 3.494, 6.712], [10.034, 6.24, 5.548], [0.876, 9.11, 9.806], [1.316, 8.788, 16.375], [4.219, 4.968, 6.045], [8.93, 6.438, 10.137], [3.314, 1.85, 9.067], [4.047, 8.432, 10.035], [5.377, 10.419, 18.018], [7.697, 0.242, 5.569], [0.893, 1.842, 11.341], [8.454, 5.959, 5.925], [7.119, 1.728, 10.92], [10.255, 5.762, 13.816], [2.071, 3.966, 13.428], [3.634, 6.554, 7.907], [2.22, 6.694, 5.742], [0.715, 0.242, 11.782], [1.938, 1.7, 6.658], [7.77, 4.581, 5.335], [6.352, 8.117, 5.829], [4.83, 7.526, 5.685], [7.91, 4.061, 9.886], [5.974, 0.629, 10.41], [8.336, 1.27, 13.785], [3.028, 2.708, 5.956], [8.931, 8.87, 8.761], [8.727, 5.281, 9.035], [8.655, 2.882, 6.852], [9.09, 1.833, 9.084], [1.461, 8.057, 12.09], [9.857, 2.498, 11.299], [1.956, 1.963, 10.057], [8.441, 2.548, 10.395], [7.491, 9.409, 8.212], [9.236, 10.458, 5.126], [0.541, 7.594, 7.643], [0.474, 9.166, 11.379], [6.641, 9.567, 5.097], [3.904, 3.24, 8.304], [10.012, 4.357, 8.674], [6.587, 10.368, 9.18], [6.643, 8.289, 7.412], [3.679, 6.887, 9.549], [4.169, 3.567, 15.762], [6.109, 0.242, 15.27], [7.672, 0.173, 7.204], [9.411, 8.652, 11.506], [0.144, 10.117, 7.411], [0.609, 8.67, 5.242], [5.844, 3.1, 6.541], [0.024, 8.908, 8.491], [0.727, 7.261, 6.043], [7.322, 1.73, 5.017], [8.22, 7.654, 10.952], [7.139, 7.301, 12.168], [2.512, 5.348, 12.667], [1.306, 0.767, 5.486], [0.179, 10.134, 5.78], [1.628, 6.436, 11.776], [0.671, 2.4, 7.458], [3.329, 4.378, 16.879], [3.73, 6.478, 6.309], [7.495, 7.1, 5.283], [4.548, 1.326, 9.998], [7.357, 3.101, 5.924], [5.676, 4.417, 18.075], [2.673, 10.483, 17.9], [7.527, 7.169, 23.555], [1.141, 3.624, 19.935], [2.577, 7.196, 18.194], [8.675, 1.92, 23.982], [8.326, 0.849, 16.615], [9.001, 3.671, 22.17], [10.306, 1.886, 20.172], [5.067, 9.016, 20.272], [3.424, 5.416, 23.98], [1.027, 3.667, 21.977], [0.988, 8.919, 23.935], [1.378, 0.294, 19.85], [1.181, 7.147, 19.867], [8.676, 8.918, 23.983], [6.456, 3.815, 19.834], [6.276, 3.672, 21.97], [3.907, 5.52, 18.394], [3.811, 8.799, 18.574], [6.476, 6.998, 19.911], [7.527, 3.669, 23.556], [3.43, 8.923, 23.979], [6.234, 8.921, 23.924], [4.866, 8.922, 22.449], [10.179, 7.218, 18.517], [10.118, 8.92, 22.46], [3.43, 1.92, 23.979], [7.661, 5.454, 19.865], [3.746, 3.669, 22.162], [0.629, 5.509, 16.7], [8.565, 8.569, 16.782], [7.557, 8.64, 19.67], [3.751, 7.17, 22.17], [8.09, 8.986, 14.254], [4.866, 1.921, 22.449], [7.53, 0.168, 23.556], [0.986, 1.921, 23.937], [10.118, 1.92, 22.462], [2.28, 3.668, 23.56], [6.434, 0.109, 19.845], [0.302, 7.045, 14.609], [8.999, 7.173, 22.164], [6.23, 5.42, 23.927], [2.28, 7.169, 23.56], [6.277, 7.168, 21.968], [1.029, 7.172, 21.976], [5.148, 7.192, 18.379], [3.75, 0.172, 22.163], [5.621, 1.911, 20.241], [6.118, 6.995, 15.336], [2.285, 0.169, 23.561], [3.075, 6.716, 15.302], [9.37, 1.931, 18.044], [5.699, 3.976, 15.424], [9.087, 3.319, 16.236], [4.305, 8.921, 16.172], [0.982, 5.424, 23.928], [8.24, 5.793, 17.042], [8.672, 5.422, 23.979], [4.864, 5.419, 22.451], [8.001, 7.242, 15.341], [6.234, 1.922, 23.923], [8.247, 0.469, 19.136], [0.861, 2.036, 16.598], [9.169, 9.087, 18.576], [2.412, 8.972, 20.021], [9.003, 0.169, 22.17], [1.028, 0.168, 21.98], [6.278, 0.169, 21.97], [7.249, 4.092, 16.683], [10.114, 5.423, 22.455], [1.649, 2.719, 12.499], [10.356, 3.842, 18.317], [4.926, 6.338, 10.52], [4.521, 7.537, 14.887], [2.419, 5.181, 19.683], [5.036, 5.375, 20.328], [1.397, 0.098, 16.376], [9.802, 5.59, 17.95], [5.467, 8.025, 11.387], [0.143, 0.099, 18.108], [0.326, 3.761, 16.193], [8.578, 0.089, 14.977], [4.375, 2.052, 16.404], [5.643, 9.927, 11.518], [7.678, 2.992, 18.412], [4.713, 7.863, 13.049], [2.348, 2.01, 19.86], [4.732, 0.237, 16.297], [2.859, 0.356, 15.366], [0.016, 5.452, 20.393], [0.673, 4.34, 14.35], [10.426, 0.034, 15.127], [1.491, 6.985, 15.93], [10.408, 8.97, 20.317], [8.711, 5.657, 14.204], [0.138, 5.841, 12.217]]}, "structure_after_r2SCAN": {"cell_angstrom": [10.5, 10.5, 29.0], "elements": "O O O O Si O Si O O O O O Si O O Si Si Si O Si Si O O O Si O Si O O Si O O O Si O O O O O Si Si O O Si O O O O O Si Si O O O O O O Si Si O Si O O O Si Si O O Si O O Si O O Hf Hf O O O O O O O O O Hf Hf O Hf O Hf Hf Hf Hf O O Hf O Hf O O O O O O O O Hf Hf O Hf Hf Hf O O O Hf O O O O O O Hf O Hf O O O O O O Hf Hf O O O Hf O O O O Hf Hf O O O Al O O W Al W O Al W O O O O O W O O O O Al O O O", "tags": "10110000110111101011100100001110110111110001000101110100000011100101001011211212112221121211122221221211121222221122222121121111121221211112221211111111111111111111111111", "positions_angstrom": [[2.237, 6.53, 10.15], [8.443, 6.073, 7.558], [3.364, 3.604, 14.124], [7.002, 8.17, 10.006], [9.724, 2.888, 8.04], [2.887, 0.908, 7.744], [4.263, 3.494, 6.712], [10.034, 6.24, 5.548], [0.908, 9.16, 9.775], [1.47, 9.067, 15.897], [4.219, 4.968, 6.045], [8.955, 6.449, 10.112], [3.303, 1.861, 9.048], [4.104, 8.512, 9.94], [5.544, 10.66, 17.49], [7.697, 0.242, 5.569], [0.868, 1.918, 11.264], [8.454, 5.959, 5.925], [7.086, 1.766, 10.87], [10.286, 5.833, 13.675], [2.149, 4.094, 13.216], [3.634, 6.554, 7.907], [2.22, 6.694, 5.742], [0.693, 0.328, 11.733], [1.938, 1.7, 6.658], [7.77, 4.581, 5.335], [6.352, 8.117, 5.829], [4.83, 7.526, 5.685], [7.881, 4.09, 9.845], [5.957, 0.657, 10.373], [8.417, 1.492, 13.376], [3.028, 2.708, 5.956], [8.934, 8.883, 8.773], [8.732, 5.291, 9.016], [8.655, 2.882, 6.852], [9.073, 1.838, 9.077], [1.514, 8.172, 12.066], [9.842, 2.582, 11.246], [1.934, 2.008, 9.999], [8.411, 2.583, 10.363], [7.491, 9.409, 8.212], [9.236, 10.458, 5.126], [0.541, 7.594, 7.643], [0.505, 9.25, 11.338], [6.641, 9.567, 5.097], [3.904, 3.24, 8.304], [10.012, 4.357, 8.674], [6.567, 10.364, 9.162], [6.643, 8.289, 7.412], [3.686, 6.972, 9.492], [4.364, 3.754, 15.387], [6.202, 0.377, 14.692], [7.672, 0.173, 7.204], [9.466, 8.68, 11.453], [0.144, 10.117, 7.411], [0.609, 8.67, 5.242], [5.844, 3.1, 6.541], [0.024, 8.908, 8.491], [0.727, 7.261, 6.043], [7.322, 1.73, 5.017], [8.272, 7.673, 10.929], [7.212, 7.349, 12.159], [2.568, 5.478, 12.475], [1.306, 0.767, 5.486], [0.179, 10.134, 5.78], [1.648, 6.574, 11.662], [0.671, 2.4, 7.458], [3.494, 4.441, 16.571], [3.73, 6.478, 6.309], [7.495, 7.1, 5.283], [4.518, 1.323, 9.986], [7.357, 3.101, 5.924], [5.912, 4.843, 17.525], [2.831, 10.776, 17.405], [7.746, 7.476, 22.993], [1.434, 3.869, 19.387], [2.734, 7.518, 17.708], [8.894, 2.226, 23.421], [8.367, 1.088, 16.169], [9.22, 3.977, 21.608], [10.553, 2.157, 19.696], [5.264, 9.312, 19.751], [3.643, 5.722, 23.418], [1.246, 3.973, 21.415], [1.207, 9.225, 23.374], [1.574, 0.584, 19.308], [1.402, 7.512, 19.32], [8.895, 9.224, 23.421], [6.624, 4.12, 19.252], [6.494, 3.978, 21.408], [4.066, 5.832, 17.853], [4.019, 9.1, 18.069], [6.68, 7.275, 19.343], [7.746, 3.976, 22.994], [3.649, 9.23, 23.417], [6.453, 9.227, 23.362], [5.085, 9.228, 21.888], [10.387, 7.617, 18.004], [10.337, 9.226, 21.899], [3.648, 2.226, 23.417], [7.885, 5.731, 19.38], [3.965, 3.976, 21.6], [0.848, 5.744, 16.544], [8.7, 8.91, 16.308], [7.735, 8.936, 19.172], [3.97, 7.477, 21.608], [8.218, 9.221, 13.83], [5.085, 2.228, 21.887], [7.749, 0.475, 22.994], [1.204, 2.228, 23.376], [10.337, 2.227, 21.9], [2.499, 3.975, 22.998], [6.582, 0.417, 19.294], [0.219, 7.168, 14.483], [9.218, 7.479, 21.603], [6.449, 5.727, 23.365], [2.499, 7.476, 22.998], [6.496, 7.475, 21.406], [1.248, 7.479, 21.414], [5.316, 7.505, 17.862], [3.969, 0.479, 21.601], [5.78, 2.223, 19.698], [6.305, 7.15, 15.13], [2.503, 0.476, 22.999], [3.206, 6.816, 15.162], [9.467, 2.187, 17.547], [5.837, 4.242, 14.969], [9.289, 3.523, 15.816], [4.412, 9.106, 15.79], [1.201, 5.73, 23.366], [8.5, 6.101, 16.744], [8.891, 5.729, 23.417], [5.082, 5.726, 21.89], [8.179, 7.51, 14.957], [6.453, 2.229, 23.361], [8.413, 0.788, 18.697], [1.108, 2.281, 16.16], [9.339, 9.398, 18.091], [2.617, 9.28, 19.528], [9.222, 0.476, 21.608], [1.247, 0.475, 21.418], [6.496, 0.475, 21.408], [7.507, 4.492, 16.096], [10.333, 5.729, 21.893], [1.635, 2.826, 12.386], [10.532, 3.992, 17.885], [4.908, 6.397, 10.476], [4.661, 7.618, 14.698], [2.629, 5.499, 19.223], [5.23, 5.689, 19.777], [1.558, 0.38, 15.888], [9.957, 5.86, 17.851], [5.51, 8.065, 11.284], [0.293, 0.376, 17.596], [0.52, 4.031, 15.988], [8.704, 0.316, 14.56], [4.646, 2.236, 15.975], [5.664, 9.955, 11.487], [7.818, 3.31, 17.86], [4.74, 7.898, 12.924], [2.599, 2.281, 19.328], [4.86, 0.434, 15.754], [3.042, 0.586, 14.852], [0.139, 5.769, 19.696], [0.809, 4.534, 14.184], [10.565, 0.337, 14.682], [1.588, 7.208, 15.713], [10.618, 9.31, 19.802], [8.738, 5.646, 14.072], [0.166, 5.962, 12.092]]}, "run_times": ["melt and quench of 2 cells with the learned potential PET-MAD, 64 runs (170 atoms): 2,884 to 5,459 s each on 4 vCPUs (AMD EPYC).", "r²SCAN relaxation, 127 runs (170 atoms): 126 to 1,342 s each on 16 vCPUs (AMD EPYC, Intel Xeon).", "HSE06 single point, 4 runs (170 atoms): 478 to 1,537 s each on 16 vCPUs (AMD EPYC, Intel Xeon)."]}